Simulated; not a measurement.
{"formula": "Cs3Rb2H5", "space_group": "C2/m", "property": "refractive index and optical absorption", "method": {"name": "r²SCAN+rVV10 by independent particles, moved to HSE06's gap, without excitons, local fields, phonons or spin–orbit coupling", "program": "dft", "known_error": "In our tests on 54 crystals with direct gaps over 1.2 eV, it missed the refractive index measured below the gap by 3% on average, while Abbe numbers were about a quarter too high, and absorption near the edge was often only half the measured."}, "notes": ["The onsets share the error of HSE06's gap. In our tests on 150 semiconductors to which it gave 1 to 4 eV, HSE06 missed the measured gap by 0.3 eV on average, and was up to about 1 eV too narrow in ionic ones.", "Coordinates of k are in the reciprocal axes of the conventional cell.", "The remaining notes are on the crystal's structure and ground state.", "The gap in r²SCAN+rVV10 is typically 20 to 30% too narrow, by our tests."], "structure": {"cell": {"a": 15.549, "b": 4.145, "c": 11.155, "beta": 125.51}, "sites": [["Cs", "2a", 0, 0, 0], ["Cs", "4i", 0.3868, 0, 0.6247], ["Rb", "4i", 0.1803, 0, 0.7818], ["H", "2d", 0, 0.5, 0.5], ["H", "4i", 0.2132, 0, 0.2978], ["H", "4i", 0.3927, 0, 0.0891]], "relaxed_in": "r²SCAN+rVV10", "starting_structure": "a calculated one from the Alexandria database"}, "values": {"refractive_index_at_long_wavelengths": 1.69, "electronic_permittivity": 2.87, "refractive_index_at_589_nm": 1.75, "refractive_index_at_589_nm_by_polarisation": {"along b": 1.74, "at 61° from c": 1.75, "at 25° from a": 1.77}, "birefringence_at_long_wavelengths": 0.02, "birefringence_at_589_nm": 0.023, "abbe_number": 14, "onset_of_direct_absorption_at_1_per_μm_eV": 3.36, "onset_above_band_gap_eV": 0.11, "onset_of_direct_absorption_at_10_per_μm_eV": 3.82, "direct_absorption_at_589_nm_per_μm": 0, "efficiency_of_an_ideal_solar_cell_0.5_μm_thick_by_direct_absorption_percent": 1.8}, "ground_state": {"method": "r²SCAN+rVV10", "program": "dft", "energy_above_hull_meV_per_atom": 66, "magnetic_order": "none"}, "notes_on_the_results": {"notes": ["Every transition is moved up by 0.62 eV, which makes the least direct gap 3.31 eV, as in HSE06. The band gap in HSE06 is 3.26 eV, and without phonons nothing is absorbed between the two.", "The transition across r²SCAN+rVV10's least direct gap, at the zone-boundary point k = (0, 0, 0.5), is weak: its Kane energy 2|p|²/m is 0.81 eV, as a mean over polarisations. No transition at that point up to 3.0 eV higher has a mean Kane energy of 1 eV.", "Some polarisation reaches 1 per μm at 3.32 eV, and at 3.69 eV all of them do, a spread of 0.37 eV. The first polarisation lies at 21° from a and the last along b, 90° apart.", "Up to 10 eV, the mean ε₂, smoothed by 0.1 eV, has a peak of 2.5 at 6.4 eV."]}, "run_times": {"this_property": ["HSE06 single point with band energies (10 atoms, 36 k-points, bands at 4 k-points): 14 s on 16 vCPUs (Intel Xeon).", "r²SCAN+rVV10 single point with independent-particle optics (10 atoms, 81 k-points, 77 bands, k·p interpolation between the k-points): 59 s on 4 vCPUs (Intel Xeon).", "r²SCAN+rVV10 single point with independent-particle optics (10 atoms, 81 k-points, 1 k-point for the optics, 23 empty bands): 51 s on 4 vCPUs (Intel Xeon).", "Together these used 11 vCPU-minutes."]}}